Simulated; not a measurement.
{"formula": "Sr2Cu6GaAl", "space_group": "R-3m", "property": "electric field gradients and quadrupole couplings", "method": {"name": "r²SCAN", "program": "dft", "known_error": "In our tests on 74 crystals, 83 quadrupole couplings of various elements lay typically 10% from the measured ones, and within 25% four times in five, though small ones can be far off."}, "notes": ["The gradients are for atoms at rest. Vzz is the tensor's principal value of largest size. A coupling is the size of eQVzz/h, for the isotope's tabulated quadrupole moment Q (Stone, IAEA, INDC(NDS)-0833, 2021)."], "caution": "Some of these results are doubtful; see the notes after them.", "structure": {"cell": {"a": 6.315, "c": 16.577}, "sites": [["Sr", "6c", 0, 0, 0.2084], ["Cu", "18h", 0.1293, 0.8707, 0.6219], ["Ga", "3a", 0, 0, 0], ["Al", "3b", 0, 0, 0.5]], "relaxed_in": "r²SCAN", "starting_structure": "a calculated one from the Alexandria database"}, "values": {"sites": {"Sr": {"Vzz_1e21_V_per_m2": -3.85, "asymmetry": 0.01, "isotope": "87Sr", "quadrupole_coupling_size_MHz": 28.4, "highest_NQR_line_MHz": 4.73}, "Cu": {"Vzz_1e21_V_per_m2": -3.79, "asymmetry": 0.67, "Vzz_axis": "towards a neighbouring Ga", "isotope": "63Cu", "quadrupole_coupling_size_MHz": 20.2, "highest_NQR_line_MHz": 10.8}, "Ga": {"Vzz_1e21_V_per_m2": 7.75, "asymmetry": 0.0, "isotope": "69Ga", "quadrupole_coupling_size_MHz": 32.1, "highest_NQR_line_MHz": 16.0}, "Al": {"Vzz_1e21_V_per_m2": -2.31, "asymmetry": 0.01, "isotope": "27Al", "quadrupole_coupling_size_MHz": 8.19, "highest_NQR_line_MHz": 2.46}}}, "ground_state": {"method": "r²SCAN", "program": "dft", "energy_above_hull_meV_per_atom": 92, "magnetic_order": "none"}, "notes_on_the_results": {"notes": ["By Löwdin's projections, Cu's d orbitals hold 9.76 electrons, and dxy + dx²−y² − (dxz + dyz)/2 − dz² is +0.06, with z along the axis of Vzz. These counts move charge from anions to cations, so they compare only between sites with like neighbours, and to about 0.03 electron. A positive imbalance makes Vzz more positive, but uneven p orbitals, which aren't counted, often outweigh it.", "At Sr, Ga and Al, a coarser mesh of k-points may change the gradient by up to a quarter, or by 0.04 × 10²¹ V/m² where it is small.", "The remaining notes are on the crystal's structure and ground state.", "The crystal's relaxation began in space group C2/m with 10 atoms in the primitive cell, and ended within 0.03 Å of the higher symmetry of space group R-3m."]}, "run_times": {"this_property": ["r²SCAN single point with electric field gradients, 2 runs (10 atoms): 30 s (10×10×10 k-mesh) and 71 s (13×13×13 k-mesh) on 16 vCPUs (Intel Xeon).", "r²SCAN single point (10 atoms, 480 k-points): 79 s on 16 vCPUs (Intel Xeon).", "Together these used 48 vCPU-minutes."]}}